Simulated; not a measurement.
{"formula": "RbPSe6", "space_group": "Pca2_1", "property": "an insulator's quasiparticle gap, as photoemission measures it", "method": {"name": "G₀W₀, starting from the crystal as relaxed in r²SCAN+rVV10", "program": "dft", "settings": {"start": "r²SCAN"}, "as_run": ["G₀W₀ from r²SCAN, by the DFT code, on the structure that r²SCAN+rVV10 relaxed in the DFT code, with the screening's full dependence on frequency and without spin–orbit coupling or phonons."], "by_quantity": ["band gap, least direct gap: G₀W₀ from r²SCAN"], "in_general": "One step of many-body perturbation theory corrects a starting functional's band edges for screened exchange and correlation. Excitons, phonons and spin–orbit coupling, which usually lower absorption edges, are left out. Started from r²SCAN it averaged 0.1 eV above 24 simple solids' measured gaps, and started from HSE06 0.3, scattering by 0.2. From r²SCAN, shallow filled d levels left gaps too narrow, by 1.4 eV in CuCl and 0.5 in ZnO, probably partly because our basis is incomplete. The DFT code calculates the quasiparticle levels. Our own scripts extrapolate them in plane waves and k-points, interpolate the corrections onto the crystal's denser bands, and for heavy atoms may estimate spin–orbit coupling from its effect in r²SCAN."}, "notes": ["G₀W₀ from r²SCAN, by the DFT code, on the structure that r²SCAN+rVV10 relaxed in the DFT code, with the screening's full dependence on frequency and without spin–orbit coupling or phonons."], "caution": "Some of these results are doubtful; see the notes after them.", "structure": {"cell": {"a": 11.792, "b": 6.852, "c": 11.414}, "sites": [["Rb", "4a", 0.1317, 0.185, 0], ["P", "4a", 0.1659, 0.7714, 0.3091], ["Se", "4a", 0.0833, 0.6735, 0.1348], ["Se", "4a", 0.1051, 0.2559, 0.6889], ["Se", "4a", 0.1246, 0.0749, 0.3384], ["Se", "4a", 0.1297, 0.9327, 0.6098], ["Se", "4a", 0.1354, 0.5629, 0.4477], ["Se", "4a", 0.1456, 0.7352, 0.7798]], "relaxed_in": "r²SCAN+rVV10", "starting_structure": "a measured one from the Crystallography Open Database"}, "values": {"band_gap_by_G₀W₀_from_r²SCAN_in_eV": 2.95, "least_direct_gap_by_G₀W₀_from_r²SCAN_in_eV": 2.97, "excess_of_the_least_direct_gap_over_the_band_gap_by_G₀W₀_from_r²SCAN_in_eV": 0.02}, "notes_on_the_results": {"notes": ["Band gap by G₀W₀: 2.95 eV, indirect, from Γ to the zone-boundary point k = (0.5, 0, 0). At their nearest, the two edges' k-points lie 0.27 Å⁻¹ apart. The least direct gap is 2.97 eV, at the zone-boundary point k = (0.5, 0, 0). Other k-points, in another valley or along a flat band, lie so near an edge in energy that whether the gap is direct is too close to tell. Taken at face value, the valence band is about as high at a point near k = (0.5, 0.07, 0.27) as at Γ, and the conduction band is 0.03 eV higher at a point near k = (0.15, 0.17, 0.11) than at the zone-boundary point k = (0.5, 0, 0). In r²SCAN+rVV10 the valence-band top is at a point near k = (0.5, 0.09, 0.27), where G₀W₀'s band is too near its own top to tell which is higher. Here k is in the reciprocal axes of the conventional cell.", "In r²SCAN without rVV10, G₀W₀'s two edge states lie 2.14 eV apart. With bare exact exchange in place of r²SCAN's exchange and correlation they would lie 8.1 eV apart, so screening takes back 5.2 eV. The quasiparticles' weights Z are 0.74 at the top and 0.76 at the bottom.", "Convergence: 8 k-points, with the screening and the empty bands cut off at 100 eV, give an unconverged 2.97 eV. Extrapolating the mesh, from 4 and 8 points, changes that by −0.03 eV. Extrapolating the basis, by runs with harder PAW files and cutoffs of up to 260 eV on a coarser mesh, and by a remainder that is fitted to higher cutoffs in small cells, changes it by +0.01 eV. An edge lies between the mesh's points, where the correction is interpolated. The numerical error is about ±0.06 eV, mostly from the basis.", "Spin–orbit coupling narrows r²SCAN's gap by 0.05 eV. Its effect varies with k, and applied point by point it would leave G₀W₀ with about 2.92 eV."], "on_the_method": {"caveats": ["An edge lies between the mesh's points, where the correction is interpolated. The numerical error is about ±0.06 eV, mostly from the basis."], "uncertainty_of_the_calculation": {"band gap": "0.06 eV"}}}, "run_times": {"this_calculation": ["G₀W₀@r²SCAN quasiparticle energies with their ground state, 3 runs (32 atoms): from 66 s (2 k-points, 2,473 bands, 105 eV screening cutoff) to 2.8 min (4 k-points, 2,314 bands, 100 eV screening cutoff) on 16 vCPUs, summing to 5.3 min.", "G₀W₀@r²SCAN quasiparticle energies with their ground state, 3 runs (32 atoms): from 2.0 min (2 k-points, 4,658 bands, 165 eV screening cutoff) to 12 min (2 k-points, 8,999 bands, 260 eV screening cutoff) on 60 vCPUs (AMD EPYC), summing to 17 min.", "r²SCAN+rVV10 single point with band energies, 2 runs (32 atoms, 12 k-points): 13 s (bands at 4 k-points) and 51 s (bands at 2 k-points) on 16 vCPUs.", "r²SCAN single point (32 atoms, 12 k-points): 24 s on 4 vCPUs (AMD EPYC).", "r²SCAN single point (32 atoms, 54 k-points): 36 s on 16 vCPUs (Intel Xeon).", "r²SCAN single point with band energies, 6 runs (32 atoms, 12 k-points): from 19 s (bands at 13 k-points) to 1.7 min (bands at 46 k-points) on 16 vCPUs, summing to 4.0 min.", "r²SCAN single point with band energies (32 atoms, 12 k-points, bands at 4 k-points): 28 s on 4 vCPUs (AMD EPYC).", "r²SCAN+SOC single point with band energies (32 atoms, 12 k-points, with a search for the band edges over many further k-points): 97 s on 16 vCPUs (AMD EPYC).", "Together these used 20 vCPU-hours."]}}